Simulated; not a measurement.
{"formula": "Si3N4", "space_group": "Fd-3m", "property": "relaxed structure and ground state", "method": {"name": "rev-vdW-DF2", "program": "VASP 6.6.1", "in_general": "The crystal is relaxed with density functional theory in VASP, a plane-wave PAW code, using rev-vdW-DF2, a nonlocal van der Waals functional, with spin. DFT starts from a learned potential's guess (PET-MAD or PET-OMat) where that lies near the starting structure, and from the starting structure too where the guess goes far. A few collinear magnetic orders are tried wherever a moment survives, and the relaxation keeps the starting symmetry unless such an order lowers it. All this is at 0 K, for perfectly ordered crystals, without zero-point energy, spin–orbit coupling or a Hubbard U. VASP gives the energies, forces and stresses, and our own optimiser moves the atoms and the cell, with the stress corrected for the finite cutoff."}, "structure": {"origin_choice": 2, "cell": {"a": 7.774}, "sites": [["Si", "8a", 0.125, 0.125, 0.125], ["Si", "16d", 0.5, 0.5, 0.5], ["N", "32e", 0.2575, 0.2575, 0.2575]], "relaxed_in": "rev-vdW-DF2", "starting_structure": "a calculated one from the Open Quantum Materials Database", "before_relaxation": {"space_group": "Fd-3m", "origin_choice": 2, "cell": {"a": 7.747}, "sites": [["Si", "8a", 0.125, 0.125, 0.125], ["Si", "16d", 0.5, 0.5, 0.5], ["N", "32e", 0.2574, 0.2574, 0.2574]]}}, "values": {"volume_Å3_per_atom": 8.39, "density_g_per_cm3": 3.97, "formation_energy_eV_per_atom": -1.093, "band_gap_eV": 3.36, "least_direct_gap_eV": 3.4, "magnetic_order": "none"}, "notes_on_the_results": {"notes": ["Relaxed Si₃N₄: space group Fd-3m, 14 atoms in the primitive cell, 8.39 Å³ per atom, 3.97 g/cm³", "Neighbours: Si1 has 4 N at 1.78 Å [SiN₄ tetrahedron]. Si2 has 6 N at 1.89 Å [SiN₆ octahedron, angles 86 to 94°]. N has 4 Si (1 at 1.78 and 3 at 1.89 Å). The shortest Si–Si distance is 2.75 Å.", "Formation energy: −1.093 eV per atom, from Si (space group Fd-3m) and N₂ molecules.", "Magnetism: no moments survive from a start with parallel spins.", "Band gap (rev-vdW-DF2): 3.36 eV, indirect, from a point near k = (0.33, 0.33, 0) to Γ. The least direct gap is 3.40 eV, at Γ. Here k is in the reciprocal axes of the conventional cell."]}, "run_times": {"this_calculation": ["VASP, rev-vdW-DF2 single point, 2 runs (14 atoms): 24 s (4×4×4 k-mesh, spin-polarised, light settings) and 33 s (6×6×6 k-mesh) on 16 vCPUs.", "The learned potential PET-OMat, finite-difference Hessian to precondition DFT's relaxation (14 atoms): 10 s on 4 vCPUs (AMD EPYC).", "VASP, rev-vdW-DF2 relaxation (14 atoms, 4×4×4 k-mesh, 3 steps): 65 s on 16 vCPUs (AMD EPYC).", "VASP, rev-vdW-DF2 single point with band energies (14 atoms, 5×5×5 k-mesh, bands at 44 k-points): 44 s on 16 vCPUs (AMD EPYC).", "Together these used 45 vCPU-minutes."]}}